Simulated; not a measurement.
{"formula": "Ti2AlC", "space_group": "P6_3/mmc", "property": "a first look at the phonon spectrum and its stability", "method": {"name": "harmonic phonons in a learned potential, starting from the crystal as relaxed in r²SCAN", "program": "the learned potential PET-MAD", "settings": {"potential": "PET-MAD"}, "run_in": "PET-MAD", "by_quantity": ["standard entropy: PET-MAD, harmonic, on a structure that the potential relaxed and DFT didn't, at 298 K", "heat capacity: PET-MAD, harmonic, at constant volume, on a structure that the potential relaxed and DFT didn't, at 298 K", "highest phonon at Γ without LO–TO splitting: PET-MAD, harmonic, on a structure that the potential relaxed and DFT didn't"], "in_general": "The potential, and not DFT, relaxes the crystal. Force constants come from moving each atom in a supercell. A potential has no electric fields or spins, so the LO–TO splitting is missing. In PET-MAD, 14 of 217 non-magnetic crystals known at room temperature have imaginary modes, and nine in ten of the stable ones' entropies lie within 8% of measured ones (CRC Handbook; Robie and Hemingway, 1995). The potential gives the forces, and no DFT is run. Our own scripts relax the crystal, and find the force constants and frequencies at the calculated wavevectors. phonopy interpolates, and the scripts sum over its modes."}, "notes": ["Dispersion: every mode's frequency in cm⁻¹ along three lines from Γ, in the reciprocal axes of the conventional cell, up to the wave that doubles the primitive cell. A point with * is interpolated."], "values": {"has_no_imaginary_phonon_by_a_learned_potential": true, "lowest_optical_phonon_at_Γ_(negative_if_imaginary)_by_a_learned_potential_in_cm⁻¹": 99, "highest_phonon_at_Γ_without_the_LO_shift_by_a_learned_potential_in_cm⁻¹": 629, "lowest_phonon_among_the_waves_that_double_the_cell_(negative_if_imaginary)_by_a_learned_potential_in_cm⁻¹": 62, "most_imaginary_phonon_(negative_or_0_if_there_is_none)_by_a_learned_potential_in_cm⁻¹": 0, "top_of_the_phonon_spectrum_by_a_learned_potential_in_cm⁻¹": 702, "mean_phonon_frequency_by_a_learned_potential_in_cm⁻¹": 345, "ratio_of_the_lowest_phonon_gap's_upper_edge_to_its_lower_(1_if_there_is_no_gap)_by_a_learned_potential": 1.49, "zero-point_energy_by_a_learned_potential_in_meV_per_atom": 64.2, "vibrational_entropy_at_298_K_by_a_learned_potential_in_J/(K·mol_of_atoms)": 18.3, "harmonic_heat_capacity_at_298_K_by_a_learned_potential_in_J/(K·mol_of_atoms)": 19.5}, "structure": {"cell": {"a": 3.055, "c": 13.717}, "sites": [["Ti", "4f", "1/3", "2/3", 0.5834], ["Al", "2c", "1/3", "2/3", 0.25], ["C", "2a", 0, 0, 0]], "relaxed_in": "r²SCAN", "starting_structure": "a calculated one from the Materials Project"}, "notes_on_the_results": {"notes": ["Harmonic phonons in the learned potential PET-MAD, which learned r²SCAN, from moving each atom in a supercell at least 10 Å across. The potential itself relaxed the crystal, to 13.89 Å³ per atom, and every value here is for that structure, which DFT didn't relax.", "Stability: no mode is imaginary at the wavevectors that were calculated, and the interpolation finds none between them, though it can miss a weak instability to a uniform strain.", "At Γ the optical modes are at 99 (×2), 151, 155 (×2), 186 (×2), 257 (×2), 257 (×2), 262, 333, 344, 371, 576, 578, 629 (×2) and 629 (×2) cm⁻¹. The whole spectrum's top is 702 cm⁻¹.", "On the zone's boundary, where a wave doubles the cell, the lowest mode at each point is 62 cm⁻¹ at A, 172 cm⁻¹ at M and 172 cm⁻¹ at L. The softest has 74% of its kinetic energy on Ti and 16% on Al, and moves the atoms mostly perpendicular to c.", "Branches, with each element's share of their kinetic energy: 18 from 0 to 371 cm⁻¹ (65% Ti, 33% Al); 2 from 554 to 585 cm⁻¹ (92% C); 4 from 625 to 702 cm⁻¹ (95% C). The widest gap between them spans 183 cm⁻¹. The lowest gap runs from 371 to 554 cm⁻¹, and the frequency of its upper edge is 1.49 times that of its lower edge.", "The mean frequency is 345 cm⁻¹. By element it is 275 for Ti, 230 for Al and 601 for C. At 298 K the root-mean-square displacement along one axis, averaged over all directions, is 0.056 Å for Ti, 0.084 Å for Al and 0.062 Å for C.", "The zero-point energy is 64.2 meV per atom, and the vibrational free energy, with it, is 41 meV per atom at 298 K, −42 at 600 K and −208 at 1000 K. At 298 K the entropy is 18.3 and the heat capacity at constant volume 19.5 J/(K·mol of atoms), which is 78% of 3R. These leave out anharmonicity, thermal expansion and any part of the electrons or spins.", "Along (ζ, 0, 0), ζ = 0: 0 (×3), 99 (×2), 151, 155 (×2), 186 (×2), 257 (×2), 257 (×2), 262, 333, 344, 371, 576, 578, 629 (×4); ζ = 1/8*: 83, 83, 121, 127, 130, 150, 162, 191, 193, 199, 260, 260, 262, 267, 273, 333, 341, 369, 581, 582, 627, 627, 633, 633; ζ = 1/4*: 134, 147, 159, 173, 185, 187, 211, 216, 224, 240, 267, 269, 271, 286, 299, 335, 336, 360, 582, 583, 625, 625, 652, 653; ζ = 3/8*: 164, 170, 175, 191, 218, 236, 242, 247, 255, 270, 271, 274, 285, 306, 316, 335, 338, 351, 570, 570, 625, 626, 684, 685; ζ = 1/2: 172 (×2), 181, 186, 242, 258, 263, 265, 265, 267, 269, 271, 303, 311, 314, 327, 342, 353, 560, 561, 626, 628, 700, 702.", "Along (ζ, ζ, 0), ζ = 0: as above; ζ = 1/6: 141, 164, 178, 180, 191, 206, 221, 231, 233, 255, 270, 274, 278, 289, 310, 336, 336, 355, 579, 581, 631, 631, 657, 657; ζ = 1/4*: 173, 188, 200, 205, 238, 252, 253, 260, 262, 274, 279, 297, 298, 299, 328, 336, 339, 341, 562, 565, 649, 650, 681, 682; ζ = 1/3: 187 (×2), 215, 218, 260, 265 (×2), 266, 271 (×2), 295 (×2), 303 (×2), 330 (×2), 340, 345, 554, 557, 674 (×2), 676 (×2); ζ = 1/2: 172 (×2), 181, 186, 242, 258, 263, 265, 265, 267, 269, 271, 303, 311, 314, 327, 342, 353, 560, 561, 626, 628, 700, 702.", "Along (0, 0, ζ), ζ = 0: as above; ζ = 1/8*: 16 (×2), 25, 96 (×2), 146, 157 (×2), 185 (×2), 257 (×2), 257 (×2), 265, 328, 348, 371, 576, 578, 629 (×4); ζ = 1/4*: 32 (×2), 50, 88 (×2), 134, 162 (×2), 183 (×2), 257 (×4), 273, 318, 354, 370, 577, 578, 629 (×4); ζ = 3/8*: 48 (×2), 74, 76 (×2), 117, 168 (×2), 179 (×2), 257 (×4), 284, 308, 359, 367, 577, 577, 629 (×4); ζ = 1/2: 62 (×4), 96 (×2), 174 (×4), 257 (×4), 296 (×2), 364 (×2), 577 (×2), 629 (×4)."]}, "run_times": {"this_calculation": ["The learned potential PET-MAD, relaxation, and finite-displacement phonons in a supercell (192 atoms, 48 displacements): 26 s on 4 vCPUs (AMD EPYC).", "phonopy, phonon spectrum and thermal properties from given force constants (8 atoms): 1 s on 4 vCPUs (AMD EPYC).", "phonopy, phonon dispersion from given force constants (8 atoms): 1 s on 4 vCPUs (AMD EPYC).", "Together these used 1.9 vCPU-minutes."]}}